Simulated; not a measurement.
{"formula": "AgSe6I2", "space_group": "P-1", "property": "electric field gradients and quadrupole couplings", "method": {"name": "r²SCAN+rVV10", "program": "dft", "known_error": "In our tests on 74 crystals, 83 quadrupole couplings of various elements lay typically 10% from the measured ones, and within 25% four times in five, though small ones can be far off."}, "notes": ["The gradients are for atoms at rest. Vzz is the tensor's principal value of largest size. A coupling is the size of eQVzz/h, for the isotope's tabulated quadrupole moment Q (Stone, IAEA, INDC(NDS)-0833, 2021). A site's number counts its element's sites in the structure's order.", "Spin–orbit coupling is left out, which can move the gradients at and beside I. In our tests it moved some heavy elements' by next to nothing, and Bi's in Bi₂Se₃ by over half."], "caution": "Some of these results are doubtful; see the notes after them.", "values": {"sites": {"Ag": {"Vzz_1e21_V_per_m2": -1.23, "asymmetry": 0.61}, "Se1": {"Vzz_1e21_V_per_m2": -61.6, "asymmetry": 0.24}, "Se2": {"Vzz_1e21_V_per_m2": -62.9, "asymmetry": 0.25}, "Se3": {"Vzz_1e21_V_per_m2": -39.3, "asymmetry": 0.42}, "I": {"Vzz_1e21_V_per_m2": 31.8, "asymmetry": 0.28, "Vzz_axis": "towards a neighbouring Ag", "isotope": "127I", "quadrupole_coupling_size_MHz": 529, "highest_NQR_line_MHz": 156}}}, "structure": {"cell": {"a": 4.32, "b": 7.938, "c": 8.301, "alpha": 113.63, "beta": 90.29, "gamma": 95.68}, "sites": [["Ag", "1a", 0, 0, 0], ["Se", "2i", 0.1034, 0.4826, 0.7565], ["Se", "2i", 0.137, 0.7739, 0.4879], ["Se", "2i", 0.1538, 0.2881, 0.2951], ["I", "2i", 0.4698, 0.1735, 0.8605]], "relaxed_in": "r²SCAN+rVV10", "starting_structure": "a calculated one from the Alexandria database"}, "ground_state": {"method": "r²SCAN+rVV10", "program": "dft", "energy_above_hull_meV_per_atom": 28, "magnetic_order": "none"}, "notes_on_the_results": {"notes": ["By Löwdin's projections, I's p orbital along the axis of Vzz holds 1.66 electrons, and the two across it 1.85 each on average. These counts move charge from anions to cations, so they compare only between sites with like neighbours, and to about 0.03 electron. In our tests an imbalance of under 0.2 electron followed the gradient poorly.", "At Ag, Se1, Se2 and Se3, a coarser mesh of k-points may change the gradient by up to a quarter, or by 0.04 × 10²¹ V/m² where it is small."]}, "run_times": {"this_property": ["r²SCAN+rVV10 single point with electric field gradients, 2 runs (9 atoms): 21 s (756 k-points) and 1.7 min (1,600 k-points) on 16 vCPUs.", "r²SCAN+rVV10 single point (9 atoms, 360 k-points): 49 s on 16 vCPUs (Intel Xeon).", "Together these used 46 vCPU-minutes."]}}